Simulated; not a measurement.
{"formula": "K3Ca2IrO6", "space_group": "C2/m", "property": "refractive index and optical absorption", "method": {"name": "r²SCAN by independent particles, moved to HSE06's gap, without excitons, local fields, phonons or spin–orbit coupling", "program": "dft", "known_error": "We have no test on magnets, and in our tests on 54 other crystals with direct gaps over 1.2 eV, it missed the refractive index measured below the gap by 3% on average."}, "notes": ["Spin–orbit coupling, which is left out, may change the gap and this spectrum.", "The onsets share the error of HSE06's gap. In our one test on a magnet of a 4d or 5d metal HSE06's gap was about 2 eV wider than the measured one, and in 44 magnetic insulators of 3d metals it missed by 0.7 eV on average.", "The remaining notes are on the crystal's structure and ground state.", "The ground state's two gaps alone don't show whether spin–orbit coupling has inverted the bands.", "With spin–orbit coupling a gap in r²SCAN is usually too narrow, unless the bands are inverted, so it needn't be nearer the real one than the gap without.", "The magnetic orders were compared without spin–orbit coupling, which is strong on Ir, and can change which is lowest.", "r²SCAN can choose the wrong magnetic order, or give one to a crystal that really has none."], "caution": "Some of these results are doubtful; see the notes after them.", "values": {"refractive_index_at_long_wavelengths": 2.1, "electronic_permittivity": 4.4, "refractive_index_at_589_nm": 1.64, "refractive_index_at_589_nm_by_polarisation": {"along b": 1.01, "along a": 1.58, "perpendicular to the ab plane": 2.14}, "birefringence_at_long_wavelengths": 0.267, "birefringence_at_589_nm": 1.127, "abbe_number": null, "onset_of_direct_absorption_at_1_per_μm_eV": 1.75, "onset_above_band_gap_eV": 0.02, "onset_of_direct_absorption_at_10_per_μm_eV": 1.75, "direct_absorption_at_589_nm_per_μm": 0.36, "efficiency_of_an_ideal_solar_cell_0.5_μm_thick_by_direct_absorption_percent": 15.9}, "structure": {"cell": {"a": 5.772, "b": 10.082, "c": 6.361, "beta": 107.71}, "sites": [["K", "2a", 0, 0, 0], ["K", "4g", 0, 0.3303, 0], ["Ca", "4h", 0, 0.1689, 0.5], ["Ir", "2d", 0, 0.5, 0.5], ["O", "4i", 0.2796, 0, 0.6812], ["O", "8j", 0.2107, 0.3524, 0.6876]], "relaxed_in": "r²SCAN", "starting_structure": "a calculated one from the Alexandria database"}, "ground_state": {"method": "r²SCAN", "program": "dft", "energy_above_hull_meV_per_atom": 24, "magnetic_order": "antiferromagnetic"}, "notes_on_the_results": {"notes": ["Every transition is moved up by 1.29 eV, which makes the least direct gap 1.75 eV, as in HSE06. The band gap in HSE06 is 1.72 eV, and without phonons nothing is absorbed between the two.", "The transition across r²SCAN's least direct gap is weak: its Kane energy 2|p|²/m is 0.04 eV, as a mean over polarisations. No transition at that point up to 3.0 eV higher has a mean Kane energy of 1 eV. But absorption is strong just above that gap, so the transition across the least direct gap doesn't describe the edge.", "Some polarisation reaches 1 per μm at 1.75 eV, and each has done so by 2.61 eV. But they don't all reach it at once until 3.52 eV.", "Up to 9 eV, the mean ε₂, smoothed by 0.1 eV, has 6 peaks, of which the lowest in energy and the most prominent are 5.0 at 1.8 eV, 4.2 at 4.1 eV, 5.2 at 6.9 eV and 6.6 at 8.4 eV.", "Light of 589 nm lies above the direct gap, so the index there is the real part of a complex one, which we haven't tested and which can change fast with the wavelength. The mean index rises by 0.4444 from 656 to 486 nm, for an Abbe number of 1.5, which doesn't count, since the crystal absorbs at or near those wavelengths.", "Sunlight (AM1.5G) offers 21.9 mA/cm² above the band gap of 1.72 eV, of which a film 500 nm thick on a mirror, with no reflection at its front, absorbs 12.3. With only the radiative loss of a perfect absorber with that gap, a film's efficiency would be 15.9%. That is as uncertain as the absorption near the edge.", "The shift exceeds the gap that it corrects, so the strength of the absorption near the edge is uncertain. Where that absorption is strong, the index is uncertain too, even at long wavelengths. In a magnet one shift for all transitions is crude, and those within an ion's own shell, which colour many such crystals, are missing. If p, d or f levels of Ir form a band edge, spin–orbit coupling mixes them, which can brighten a weak or forbidden transition, though not one that parity forbids, and can shrink the spread between polarisations.", "HSE06 can hold up moments and open a false gap in a compound of a 4d or 5d metal that is really a metal, as many ruthenates and molybdates are.", "The remaining notes are on the crystal's structure and ground state.", "Without a U, the gap in r²SCAN of a compound with moments on an open d shell can be several times too narrow.", "By the formula's charges, its Ir has four 5d electrons, and in an octahedron spin–orbit coupling usually leaves such an ion with no moment (J = 0). So the real crystal may well have no moments on Ir, and no order of them. In our tests K₂OsBr₆ and Ba₂YIrO₆ kept their moments even with the coupling, though both are really non-magnetic (Warzanowski et al., doi:10.1103/PhysRevB.108.125120, 2023; and Hammerath et al., arXiv:1707.06027, 2017)."]}, "run_times": {"this_property": ["HSE06 single point with band energies (24 atoms, 24 k-points, bands at 9 k-points, spin-polarised): 1.8 min on 16 vCPUs (Intel Xeon).", "r²SCAN single point with independent-particle optics (24 atoms, 120 k-points, 205 bands, k·p interpolation between the k-points, spin-polarised): 71 s on 16 vCPUs (Intel Xeon).", "r²SCAN single point with independent-particle optics (24 atoms, 120 k-points, 1 k-point for the optics, 58 empty bands, spin-polarised): 29 s on 16 vCPUs (AMD EPYC).", "Together these used 55 vCPU-minutes."]}}